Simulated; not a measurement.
{"formula": "MgCo2Mn2O8", "space_group": "Imm2", "property": "band gap and magnetic moments under pressure", "method": {"name": "r²SCAN+U (U = 2.3 eV on Co and 1.7 eV on Mn), from cells of slightly less and more volume with the shape and atoms relaxed, at 0 K", "program": "dft", "known_error": "In our tests of r²SCAN on nine mostly stiff crystals without moments, the gap's dE/d ln V was on average 1.0 eV from the measured one and its dE/dP 7 meV per GPa, though a soft crystal's error per GPa can be many times that, and those tests say nothing of a magnet's slopes."}, "notes": ["The remaining notes are on the crystal's structure and ground state.", "In our tests on oxides, the gap in r²SCAN with a U missed measured ones by 0.5 eV on average, and was about as often too wide as too narrow.", "r²SCAN+U can choose the wrong magnetic order, or give one to a crystal that really has none."], "caution": "The crystal's structure or ground state is in some doubt; see the notes after the results.", "values": {"gap_slope_with_pressure_meV_per_GPa": 8.4, "gap_slope_with_log_volume_eV": -1.35, "least_direct_gap_slope_with_log_volume_eV": -2.66, "log_moment_slope_with_log_volume": 0.86, "hydrostatic_bulk_modulus_GPa": 160}, "structure": {"cell": {"a": 5.72, "b": 5.749, "c": 8.046}, "sites": [["Mg", "2a", 0, 0, 0], ["Co", "4c", 0.2471, 0, 0.3799], ["Mn", "4d", 0, 0.2448, 0.6246], ["O", "4c", 0.219, 0, 0.6161], ["O", "4c", 0.2774, 0, 0.1394], ["O", "4d", 0, 0.219, 0.3942], ["O", "4d", 0, 0.2783, 0.8641]], "relaxed_in": "r²SCAN+U (U = 2.3 eV on Co and 1.7 eV on Mn)", "starting_structure": "a calculated one from the Materials Project"}, "ground_state": {"method": "r²SCAN+U", "program": "dft", "energy_above_hull_meV_per_atom": 31, "band_gap_eV": 2.0, "magnetic_order": "antiferromagnetic"}, "notes_on_the_results": {"notes": ["With 2% less and more volume (steps of 0.02 in ln V), and the shape and atoms relaxed, in the same magnetic order, the pressure changes by +3.33 and −3.06 GPa, which is a bulk modulus of 160 GPa. Each 1% of volume changes a by 0.34%, b by 0.31% and c by 0.35%.", "The r²SCAN+U gap changes by +26 meV when squeezed and by −28 meV when stretched, so dE/d ln V is −1.35 eV and dE/dP is 8.4 meV per GPa.", "The least direct gap changes by +53 meV when squeezed and by −54 meV when stretched, so its dE/d ln V is −2.66 eV and its dE/dP is 16.7 meV per GPa.", "The integral of the spin density's size, which is 0.53 μB per atom, changes by −1.39% when squeezed and by +2.03% when stretched, so d ln m/d ln V is 0.86.", "The remaining notes are on the crystal's structure and ground state.", "Learned potentials relaxed some other structures of this formula and put them higher, and DFT didn't calculate them, so one may still be lower."]}, "run_times": {"this_property": ["r²SCAN+U relaxation in a fixed cell, 6 runs (26 atoms, 150 k-points, spin-polarised): from 47 s (1 step) to 2.0 min (5 steps) on 16 vCPUs (Intel Xeon), summing to 8.6 min.", "r²SCAN+U single point with band energies, 3 runs (26 atoms, 150 k-points, bands at 48 k-points, spin-polarised): 55 to 59 s each on 16 vCPUs (Intel Xeon), summing to 2.9 min.", "Together these used 3.0 vCPU-hours."]}}